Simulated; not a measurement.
{"formula": "Sr2Ru12P7", "space_group": "P-6", "property": "relaxed structure and formation energy", "method": {"name": "r²SCAN", "program": "dft", "known_error": "On compounds other than oxides and halides in our tests, it missed measured formation enthalpies by 0.06 eV per atom and volumes by 1.6% on average. Its competing phases and elements may have used any of our builds. Put on one zero, their energies agreed within 0.13 meV per atom in nine of ten, but about one magnetic run in fifty ended in another state."}, "notes": ["A learned potential took the relaxation's first steps, and DFT finished it. No distortion of lower symmetry was looked for, except any that an order of spins or orbitals brings, so the crystal may be unstable against one.", "The hull is built from a list of measured and predicted phases of these elements, in the same method. Most of those were relaxed by a learned potential and then loosely by DFT, which in a few left the potential's cell as it was.", "In our tests the cohesive energies of 22 transition metals missed by 0.4 eV per atom on average, and a compound carries its elements' errors in proportion.", "The states at the Fermi level are averaged over about 0.1 eV.", "A label such as Sr1 counts that element's sites, in the structure's order.", "The formation energy is relative to fcc Sr (ferromagnetic in r²SCAN, unlike the real metal; the moments lower that metal by about 8 meV per Sr atom), hcp Ru and black P (measured enthalpies usually start from red P or else from white P, which lies higher).", "Our list of phases has no other structure of this formula, so none was compared."], "values": {"formation_energy_eV_per_atom": -0.657, "energy_above_hull_meV_per_atom": 40, "cohesive_energy_eV_per_atom": 5.55, "band_gap_eV": 0.0, "states_at_fermi_level_per_eV_per_atom": 0.5, "unenhanced_sommerfeld_coefficient_mJ_per_K2_per_mol_of_atoms": 1.18, "density_g_per_cm3": 8.71, "volume_Å3_per_atom": 14.58, "magnetic_order": "none", "dimensions_of_bonding": 3, "is_polar": false, "nearest_neighbours_Å": {"Ru–P": 2.2, "Sr–P": 2.99}, "neighbours": {"Sr1": "6 P at 3.11 Å [SrP₆ trigonal prism; 3 more P at 3.83 Å]", "Sr2": "6 P at 2.99 Å [SrP₆ trigonal prism; 3 more P at 3.91 Å]", "Ru1 and Ru3": "4 P at 2.35 to 2.50 Å and 5 Ru at 2.62 to 2.93 Å [RuP₄ tetrahedron, angles 106 to 116°]", "Ru2": "4 P (1 at 2.20, 1 at 2.28 and 2 at 2.48 Å) and 7 Ru (1 at 2.62, 4 at 2.79 and 2 at 2.82 Å) [RuP₄ tetrahedron, uneven bonds, angles 105 to 111°]", "Ru4": "5 P (1 at 2.31, 2 at 2.59 and 2 at 2.88 Å) and 9 Ru at 2.79 to 2.93 Å [1 more P at 3.45 Å]", "P1": "9 Ru (3 at 2.20 and 6 at 2.59 Å)", "P2": "7 Ru (5 at 2.28 to 2.39 and 2 at 2.88 Å) and 2 Sr at 2.99 Å", "P3": "7 Ru at 2.31 to 2.50 Å and 2 Sr at 3.11 Å"}, "shortest_distances_of_other_pairs_Å": {"Sr–Ru": 3.16, "Sr–Sr": 3.96}, "lowest_mixture_of_other_formulas": [{"formula": "SrRu2P2", "space_group": "I4/mmm", "share_of_atoms": 0.476, "formation_energy_eV_per_atom": -1.045, "structure_is_from": "the Materials Project"}, {"formula": "Ru3P2", "space_group": "P-3m1", "share_of_atoms": 0.357, "formation_energy_eV_per_atom": -0.557, "structure_is_from": "Alexandria"}, {"formula": "Ru", "share_of_atoms": 0.167}], "energy_above_that_mixture_meV_per_atom": 40}, "structure": {"cell": {"a": 9.452, "c": 3.957}, "sites": [["Sr", "1a", 0, 0, 0], ["Sr", "1d", "1/3", "2/3", 0.5], ["Ru", "3j", 0.0864, 0.3948, 0], ["Ru", "3j", 0.399, 0.2245, 0], ["Ru", "3k", 0.0576, 0.7699, 0.5], ["Ru", "3k", 0.5484, 0.1299, 0.5], ["P", "1e", "2/3", "1/3", 0], ["P", "3j", 0.086, 0.6449, 0], ["P", "3k", 0.2739, 0.0477, 0.5]], "relaxed_in": "r²SCAN", "before_relaxation": {"source": "a calculated one from the Alexandria database", "space_group": "P-6", "cell": {"a": 9.523, "c": 3.977}, "sites": [["Sr", "1a", 0, 0, 0], ["Sr", "1d", "1/3", "2/3", 0.5], ["Ru", "3j", 0.0869, 0.3949, 0], ["Ru", "3j", 0.3985, 0.2247, 0], ["Ru", "3k", 0.0574, 0.7701, 0.5], ["Ru", "3k", 0.548, 0.1291, 0.5], ["P", "1e", "2/3", "1/3", 0], ["P", "3j", 0.0863, 0.6441, 0], ["P", "3k", 0.2733, 0.0479, 0.5]]}}, "notes_on_the_results": {"notes": ["Through its 6 P, each Sr shares faces with 2 Sr, edges with 12 Ru, and corners with 18 Ru. Through their 4 P, Ru1 and Ru3 each share edges with 3 Sr and 5 Ru, and corners with 2 Sr and 14 Ru (Ru–P–Ru 107 to 148°). Through its 4 P, Ru2 shares edges with 1 Sr and 7 Ru, and corners with 4 Sr and 12 Ru (Ru–P–Ru 106 to 148°). Through its 5 P, Ru4 shares edges with 1 Sr and 11 Ru, and corners with 4 Sr and 12 Ru (Ru–P–Ru 111 to 142°).", "The relaxed crystal is itself among the listed phases, one from Alexandria.", "No lower state came from starting with parallel or opposed spins."]}, "run_times": {"relaxation_and_ground_state": ["The learned potential PET-MAD, first guess at the structure, which DFT may not use (21 atoms): 17 s on 4 vCPUs (AMD EPYC).", "r²SCAN single point, 3 runs (21 atoms): from 31 s (160 k-points, light settings) to 71 s (54 k-points, spin-polarised) on 4 vCPUs (Intel Xeon), summing to 2.4 min.", "r²SCAN single point, 12 runs: from 8 s (21 atoms, 144 k-points, spin-polarised, light settings) to 44 s (42 atoms, 80 k-points, spin-polarised, light settings) on 16 vCPUs, summing to 3.5 min.", "r²SCAN relaxation (21 atoms, 160 k-points, 7 steps): 20 s on 16 vCPUs (AMD EPYC).", "r²SCAN single point with band energies (21 atoms, 250 k-points, bands at 113 k-points): 29 s on 16 vCPUs (AMD EPYC).", "Together these used 80 vCPU-minutes."]}}